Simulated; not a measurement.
{"formula": "CsLi2(OH)3", "space_group": "P2_1/m", "property": "Seebeck coefficient against doping and temperature", "of": {"carriers": "holes"}, "method": {"name": "Boltzmann equation at a constant relaxation time, on r²SCAN's bands with spin–orbit coupling", "program": "The DFT code and BoltzTraP2 26.3.1", "known_error": "In our only tests with gaps over 1 eV in r²SCAN, on three oxides and TiCoSb, whose gaps reach 2.2 eV, it fell short of all 14 measured coefficients, typically by a third."}, "notes": ["BoltzTraP2 interpolated the bands from 144 k-points that symmetry leaves distinct, and misses further points near the edges by about 1 meV.", "Each mass is that of one parabolic band with as many holes and the same conductivity or Seebeck coefficient.", "The values without an axis are for grains of all orientations side by side. In so low a symmetry the axes are the conductivity's principal ones, which are found anew at each doping and temperature.", "While one sign of carrier conducts, the coefficient depends on how the relaxation time changes with energy, and not on its length. The second set of values has scattering in proportion to the density of states, which in doped crystals missed measurements by more, nearly always falling short, and sometimes had the wrong sign.", "Doping only moves the Fermi level in the static crystal's bands, which is crude at 10²¹ per cm³. Phonon drag and polarons are left out, and whether the crystal can be so doped or so heated isn't calculated.", "The remaining notes are on the crystal's structure and ground state.", "The gap in r²SCAN is typically 20 to 30% too narrow, by our tests."], "caution": "Some of these results are doubtful; see the notes after them.", "values": {"net_doping_per_cm3": [1e+18, 1e+19, 1e+20, 1e+21], "seebeck_coefficient_microvolt_per_K": {"300 K": [772, 574, 379, 199], "600 K": [857, 659, 461, 264], "900 K": [892, 694, 495, 297]}, "seebeck_coefficient_with_scattering_by_density_of_states_microvolt_per_K": {"300 K": [654, 456, 261, 93], "600 K": [784, 585, 388, 198], "900 K": [850, 652, 454, 260]}, "seebeck_coefficient_by_axis_microvolt_per_K": {"best conducting": {"300 K": [777, 579, 385, 204], "600 K": [855, 656, 458, 260], "900 K": [885, 687, 488, 290]}, "second": {"300 K": [746, 547, 349, 164], "600 K": [830, 631, 433, 238], "900 K": [876, 678, 480, 283]}, "third": {"300 K": [836, 638, 443, 266], "600 K": [903, 705, 507, 308], "900 K": [922, 724, 526, 326]}}, "conductivity_over_relaxation_time_1e18_per_ohm_m_s": {"300 K": [0.004, 0.04, 0.39, 3.5], "600 K": [0.0022, 0.022, 0.22, 2.1], "900 K": [0.0016, 0.016, 0.16, 1.5]}, "conductivity_over_relaxation_time_by_axis_1e18_per_ohm_m_s": {"best conducting": {"300 K": [0.0058, 0.058, 0.58, 5.3], "600 K": [0.0033, 0.033, 0.33, 3.1], "900 K": [0.0023, 0.023, 0.23, 2.2]}, "second": {"300 K": [0.0047, 0.047, 0.45, 3.5], "600 K": [0.002, 0.02, 0.2, 1.8], "900 K": [0.0013, 0.013, 0.13, 1.2]}, "third": {"300 K": [0.0015, 0.015, 0.15, 1.5], "600 K": [0.0014, 0.014, 0.14, 1.4], "900 K": [0.0012, 0.012, 0.12, 1.2]}}, "fermi_level_below_the_valence_band_top_eV": {"300 K": [-0.16, -0.1, -0.04, 0.02], "600 K": [-0.41, -0.29, -0.17, -0.04], "900 K": [-0.66, -0.49, -0.31, -0.13]}, "conductivity_mass_in_electron_masses": {"300 K": [7.0, 7.0, 7.1, 8.2], "600 K": [13, 13, 13, 13], "900 K": [18, 18, 18, 19]}, "seebeck_mass_in_electron_masses": {"300 K": [8.7, 8.7, 8.8, 9.5], "600 K": [8.4, 8.4, 8.3, 8.2], "900 K": [7.3, 7.3, 7.3, 7.1]}, "highest_power_factor_over_relaxation_time_1e10_W_per_m_K2_s": {"300 K": 14, "600 K": 15, "900 K": 13}, "doping_at_that_power_factor_per_cm3": {"300 K": 1e+21, "600 K": 1e+21, "900 K": 1e+21}, "seebeck_coefficient_at_that_power_factor_microvolt_per_K": {"300 K": 199, "600 K": 264, "900 K": 297}, "gap_of_these_bands_eV": 5.11}, "structure": {"cell": {"a": 6.321, "b": 5.291, "c": 6.354, "beta": 106.16}, "sites": [["Cs", "2e", 0.1563, 0.25, 0.2747], ["Li", "4f", 0.3497, 0.0035, 0.8156], ["O", "2e", 0.1182, 0.25, 0.7881], ["O", "2e", 0.5977, 0.25, 0.9295], ["O", "2e", 0.6838, 0.25, 0.4093], ["H", "2e", -0.0066, 0.25, 0.6592], ["H", "2e", 0.6219, 0.25, 0.5312], ["H", "2e", 0.7307, 0.25, 0.8842]], "relaxed_in": "r²SCAN", "starting_structure": "a calculated one from the Materials Project"}, "ground_state": {"method": "r²SCAN", "program": "dft", "energy_above_hull_meV_per_atom": 0, "magnetic_order": "none"}, "notes_on_the_results": {"notes": ["The holes are so heavy that they may hop rather than move in bands, which the calculation assumes.", "The bands have a gap of 5.11 eV, against a gap of 5.12 eV without spin–orbit coupling.", "Within 0.3 eV of their top, the valence bands have maxima at Γ (one valley), at the zone-boundary point k = (0, 0.5, 0) (one valley, 0.05 eV lower), at Γ (one valley, 0.10 eV lower), at a point near k = (0.22, 0.39, −0.12) (one valley, 0.17 eV lower) and further off at other points. Here k is in the reciprocal axes of the conventional cell. Valleys with a barrier of under 15 meV between them count as one.", "The highest power factor is sought among the dopings of 10¹⁷ to 10²¹ per cm³ that give the coefficient the carriers' own sign, and leave the Fermi level within 0.5 eV of the gap. At 300, 600 and 900 K it is still rising at one of those limits.", "The remaining notes are on the crystal's structure and ground state.", "Learned potentials relaxed some other structures of this formula and put them higher, and DFT didn't calculate them, so one may still be lower."]}, "run_times": {"this_property": ["r²SCAN+SOC single point with band energies, 3 runs (18 atoms, 54 k-points): from 8 s (bands at 66 k-points) to 15 s (bands at 63 k-points) on 16 vCPUs (AMD EPYC), summing to 34 s.", "BoltzTraP2, band interpolation and Boltzmann transport (18 atoms, 12 bands, 144 irreducible k-points): 6 s on 4 vCPUs (AMD EPYC).", "BoltzTraP2, band interpolation and search for valleys (18 atoms, 12 bands, 144 irreducible k-points): 3 s on 4 vCPUs (AMD EPYC).", "Together these used 9.7 vCPU-minutes."]}}